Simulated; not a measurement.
{"formula": "InAl3Sb4", "space_group": "P-43m", "property": "point defect", "of": {"defect": "Si on Al's site"}, "method": {"name": "DD-RSH-CAM supercell at one k-point, with the atoms held where r²SCAN+rVV10 left them after a search in PBEsol, and corrected for its size", "program": "VASP 6.6.1, with our DFT code for the band gap and the permittivities, and pydefect 0.10.1 for the correction", "known_error": "Seventeen donors' levels were 0.19 eV from measured ones on average, but the six deeper than 0.1 eV were 0.4 off and the worst 1.7."}, "notes": ["Charges from +1 to −3 were calculated, in a supercell of 48 atoms whose images lie 10.8 Å apart. There, at one mean-value k-point, away from Γ, VASP relaxed 13 defect structures with PBEsol, and then, with r²SCAN+rVV10, the best at each charge that the defect held. A relaxation stops, often at its first step in the second functional, once it is predicted to gain under 4 meV more in the first or 8 meV in the second, and that gain is counted. One that runs out of steps may have up to 50 meV left. The size correction (after Kumagai and Oba) uses a static permittivity of 12.5.", "Only the nearest neighbours are listed, so longer bonds may be left out.", "The remaining notes are on the crystal's structure and ground state.", "Without spin–orbit coupling, a narrow gap in r²SCAN+rVV10 of a compound of Sb, Te, Hg or Tl can be too wide as well as too narrow.", "With spin–orbit coupling a gap in r²SCAN+rVV10 is usually too narrow, so it needn't be nearer the real one than the gap without."], "caution": "Some of these results are doubtful; see the notes after them.", "structure": {"cell": {"a": 6.245}, "sites": [["In", "1a", 0, 0, 0], ["Al", "3c", 0, 0.5, 0.5], ["Sb", "4e", 0.2582, 0.2582, 0.2582]], "relaxed_in": "r²SCAN+rVV10", "starting_structure": "an ordered model of a disordered alloy, made by putting other elements into a structure from the Materials Project or the Crystallography Open Database and relaxing it with the learned potential PET-OMat"}, "values": {"host_band_gap_eV": 1.54, "stable_charges": [1, 0], "transition_levels": [{"charges": "+1/0", "above_valence_band_eV": null, "below_conduction_band_eV": null}]}, "ground_state": {"method": "r²SCAN+rVV10", "program": "our DFT code", "energy_above_hull_meV_per_atom": 6, "magnetic_order": "none"}, "notes_on_the_results": {"notes": ["VASP then ran DD-RSH-CAM on three of the defect's structures and on the perfect cell, with the atoms held. Those are the states that were stable in r²SCAN or might become so, and the hybrid hasn't tested any other charge. The valence-band top is the perfect cell's highest level, moved by r²SCAN's step from its k-point to the true top, and the gap of 1.5 eV is DD-RSH-CAM's by our DFT code. These values leave out spin–orbit coupling, which narrows the ground state's gap by 0.21 eV. DD-RSH-CAM's share of exact exchange falls from 100% at short range to 9% at long range, which is the inverse of the crystal's electronic permittivity, and is half way between at 0.4 Å.", "A carrier is widely spread in the hybrid. In so small a cell its exchange with itself and the size correction then make its level too deep, so that isn't settled.", "As the Fermi level rises through the gap, the defect's charge goes from +1 to 0. (+1/0) isn't settled, and came out 1.51 eV above the valence-band top and 0.03 eV below the conduction-band bottom. No negative state was found to be stable in the gap (though the crossing (0/−1) lies only 0.28 eV inside the conduction band).", "Counting from the valence-band top, the study from r²SCAN+rVV10's energies, in HSE06's gap of 1.5 eV, has (+1/−1) at 1.42 eV. That puts (+1/−1) 0.09 eV below HSE06's conduction-band bottom.", "At a charge of +1, it has 4 Sb at 2.63 Å, where Al had 4 Sb at 2.68 Å. At a charge of 0, with one unpaired electron and 53% of the atoms' spin on one Si and two Sb, it has 4 Sb at 2.67 Å, where Al had 4 Sb at 2.68 Å.", "At a charge of 0 a carrier has a wide orbital, which in so small a cell gains up to 0.15 eV too much by exchange with itself, so it may be bound that much less."]}, "run_times": {"this_property": ["Our DFT code, r²SCAN DFPT permittivity and Born charges with their ground state (8 atoms, 5×5×5 k-mesh, 7×7×7 k-mesh for the density and further k-points of its own for the field's response): 26 s on 16 vCPUs (AMD EPYC).", "Our DFT code, RPA@r²SCAN dielectric matrix at one q-point with its ground state (8 atoms, 4 k-points, 1,016 empty bands, 150 eV screening cutoff): 16 s on 16 vCPUs (AMD EPYC).", "Our DFT code, DD-RSH-CAM single point (8 atoms, 54 k-points): 23 s on 16 vCPUs (AMD EPYC).", "Our DFT code, r²SCAN single point, 2 runs (8 atoms): 6 s (54 k-points) and 9 s (256 k-points) on 4 vCPUs (AMD EPYC).", "Our DFT code, r²SCAN single point with band energies, 3 runs (8 atoms): from 7 s (54 k-points, bands at 19 k-points) to 7 s (5×5×5 k-mesh, bands at 4 k-points) on 4 vCPUs (AMD EPYC), summing to 21 s.", "Our DFT code, HSE06 single point (8 atoms, 54 k-points): 21 s on 16 vCPUs (AMD EPYC).", "Our DFT code, r²SCAN DFPT Γ-point phonons, permittivity and Born charges with their ground state (8 atoms, 5×5×5 k-mesh, 7×7×7 k-mesh for the density and further k-points of its own for the field's response): 38 s on 16 vCPUs (AMD EPYC).", "pydefect, finite-size charge corrections, 16 runs: 2 to 3 s each on 4 vCPUs (AMD EPYC), summing to 33 s.", "Its runs, timed or not, include those on the perfect crystal, and the semilocal search for the defect's structures."]}}